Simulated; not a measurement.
{"film": "fluorosilicate glass (SiOF) with 7% F", "guest": "Sc", "charge": "+1", "method": "Plane-wave PAW DFT in our DFT code, at Γ, in fixed periodic cells with one added atom of the guest. Many starts were proposed by a learned potential, and r²SCAN found every structure here, with a cutoff of 330 eV, coarse grids and a held total spin. Energies are single points at those structures, with a free spin and the program's search for lower electronic states, in r²SCAN, r²SCAN+rVV10 and PBEsol at 570 eV, and in HSE06 and DD-PBE0 at 510 eV. (The cutoffs are smooth, and the program's warnings quote their upper ends, 10% higher.) Another method may prefer another site, spin or path than r²SCAN's. DD-PBE0 is PBE0 with 1/ε∞ of exact exchange, here 0.48. A full shell with a wide gap was tested for a magnetic state only in r²SCAN. There is no spin–orbit coupling, and no thermal or zero-point term. A cell's highest filled and lowest empty Kohn–Sham levels are given where they lie at the guest, shifted for its images, which can put them outside the gap.", "cells": "The film is modelled by 5 periodic cells, with no surface, which were chosen from 12 for a low energy and a wide gap. Each was built from chosen groups, with no dangling bond, by Wooten, Winer and Weaire's bond switching on our own rough springs, at a chosen 2.1 g/cm³, so its chemistry is assumed, and a deposited film has more defects. The learned potential PET-MAD-S 1.6 then relaxed each, with or without a brief anneal, and kept whichever of 50 or more local disturbances lowered it, and r²SCAN+rVV10 relaxed it to zero stress. This record uses 3 of them.", "check_against_measurements": "This film and charge haven't been checked. In the method's main check, which it missed, singly charged ions' barriers in SiO₂ and As₂Se₃ were about a quarter too low. Six looser comparisons were from 56% too low to 31% too high, and four disputed or doubtful measurements were missed by factors of 2 to 9.", "known_errors": "Cells' barriers scatter by a median 21% of their mean. A missed chain leaves a barrier too high, and a missed site too low. Searched twice as hard from another seed, 11 barriers under 2.8 eV moved by a mean of 7% (37% at worst). Higher ones are usually too high: 11 moved by a mean of 12% (39% at worst), mostly downwards. The RPA, at r²SCAN's structures, differed from 113 full shells' barriers by a mean of 4%, and VASP's r²SCAN from 14 barriers by 1%. In cells four times as large, 9 barriers at charge +1 moved by a mean of 1.4%, and 3 other saddles weren't found again. Real films have rarer and deeper traps, and other defects, than a few small cells do.", "film_alone": {"atoms_in_a_cell": {"Si": 36, "F": 8, "O": 68}, "density_g_per_cm3": 2.2, "r²SCAN_permittivity_at_Γ_as_a_median_of_three_cells": {"static": 3.58, "optical": 2.07}, "gap_at_Γ_eV": {"r²SCAN": 6.57, "r²SCAN+rVV10": 6.45, "PBEsol": 5.86, "HSE06": 7.68, "DD-PBE0": 10.86}}, "definitions": "A cell's barrier is the highest top on the lowest chain of hops found that takes the guest from its lowest site to a site at least 10 Å away, and counts from the lowest site. The search, in r²SCAN, pulled the guest from the low sites in many directions, ran elastic bands between some of them, converged the saddles that mattered, and relaxed to both sides of each. The other methods were run only at the first site and r²SCAN's one or two highest tops, so they can miss their own highest. It's that atom's own barrier, with no field and no other defect. The charge is the whole cell's, and the barrier has no correction for its images. The film's strain energy is that of its atoms as they stand, with the guest taken away, over the untouched film. Its lasting change compares the last site with the first, each emptied and relaxed. Two of the film's atoms count as bonded up to 0.33 Å over their covalent radii's sum, unless both are Si, Ge, B or P and they share two or more N, O or C neighbours. A bond is listed as broken or made only if their distance also changes by over 0.5 Å, and a metal's contacts with metals, Si or Ge aren't listed.", "this_charge's_mean_energy_over_the_stablest_at_mid-gap_eV": {"r²SCAN": 0.0, "HSE06": 0.0}, "mean_barrier_eV": {"r²SCAN": 2.67, "r²SCAN+rVV10": 2.65, "PBEsol": 2.51, "HSE06": 2.77, "DD-PBE0": 2.94}, "methods_spread_percent_of_r²SCAN's": 16, "methods_agree_on_the_cells'_order": true, "rates": {"about": "log₁₀ of the rate a second of such a move, from each method's mean barrier, with an assumed prefactor of 10¹³ a second, no field, and the film and the charge unchanged. An error of 0.2 eV is 1.5 powers of ten at 400 °C.", "100 °C": {"r²SCAN": -23.1, "r²SCAN+rVV10": -22.8, "PBEsol": -20.9, "HSE06": -24.4, "DD-PBE0": -26.7, "r²SCAN's_slowest_and_fastest_cells": [-27.8, -18.7]}, "400 °C": {"r²SCAN": -7.0, "r²SCAN+rVV10": -6.8, "PBEsol": -5.8, "HSE06": -7.7, "DD-PBE0": -9.0, "r²SCAN's_slowest_and_fastest_cells": [-9.6, -4.6]}}, "by_cell": {"cell 1": {"search": "10 paths that a learned potential proposed, 826 pulls (143 of them drawing together atoms of the film that had lost a bond) and 21 bands met 432 sites and 81 converged saddles, in 36,643 force calls, of which the last 2,291 gained little or nothing.", "barrier_eV": {"r²SCAN": 3.02, "r²SCAN+rVV10": 2.95, "PBEsol": 2.65, "HSE06": 3.19, "DD-PBE0": 3.44}, "r²SCAN": {"lowest_site": {"film's_bonds_changed": {"broken": {"Si–F": 1, "Si–O": 1}, "made": {"Si–Si": 1}}, "neighbours_Å": "F 1.83, O 1.87, F 2.12, O 2.16, O 2.50", "cell's_moment_μB": 0, "lowest_empty_level": {"over_the_film's_valence_edge_eV": 4.64, "share_on_the_guest": 0.79}, "film's_strain_energy_eV": 10.41, "atoms_within_3.6_Å_of_the_guest_xyz": "F -0.03 -0.89 1.60; O -0.19 -1.00 -1.57; F -1.22 1.69 0.39; O 2.14 0.29 0.06; O 0.91 1.78 -1.51; Si 2.44 1.22 -1.29; Si 0.27 -1.67 -2.97; Si 3.26 -0.32 1.18; Si -1.18 3.32 0.11"}, "highest_top": {"distance_from_the_lowest_site_Å": 5.1, "film's_bonds_changed_since_then": {"made": {"Si–O": 2}}, "neighbours_Å": "F 1.80, O 2.08, O 2.17, F 2.23, O 2.31, O 2.37", "cell's_moment_μB": 0, "lowest_empty_level": {"over_the_film's_valence_edge_eV": 3.91, "share_on_the_guest": 0.79}, "film's_strain_energy_eV": 12.52, "atoms_within_3.6_Å_of_the_guest_xyz": "F -0.73 -1.46 0.75; O -1.48 1.35 -0.57; O -0.82 -0.35 -1.98; F 1.90 -0.95 -0.69; O 1.96 0.73 0.99; O -0.13 1.05 2.12; Si -2.35 0.51 -1.80; Si 3.06 -0.14 0.14; Si 1.33 1.82 2.08; Si -2.51 2.25 0.47; Si -0.45 -1.60 -2.99; O 0.09 -2.78 -2.06; Si -1.58 0.96 2.97; O -2.68 1.45 1.89"}, "hops": [{"top_eV": 0.36, "neighbours_at_the_top_Å": "F 1.81, O 1.85, F 2.12, F 2.32, O 2.74", "next_site_eV": 0.07, "neighbours_there_Å": "F 1.82, O 1.87, F 2.16, O 2.29, F 2.35, O 2.91", "guest_moves_Å": 1.7, "film's_largest_move_Å": 1.0}, {"top_eV": 3.02, "neighbours_at_the_top_Å": "F 1.80, O 2.08, O 2.17, F 2.23, O 2.31, O 2.37", "next_site_eV": 1.69, "neighbours_there_Å": "F 1.84, O 1.94, O 2.16, O 2.28, F 2.33, O 2.38, O 2.79", "guest_moves_Å": 6.6, "film's_largest_move_Å": 5.7, "lesser_sites_passed": 7}, {"top_eV": 2.83, "top_is": "the highest point of a pull or a band, as no saddle converged", "neighbours_at_the_top_Å": "F 1.86, O 1.86, O 2.34, O 2.46, O 2.79, O 2.92", "next_site_eV": 1.23, "neighbours_there_Å": "F 1.85, O 1.97, O 2.34, O 2.35, O 2.36, O 2.36, O 2.63", "guest_moves_Å": 3.4, "film's_largest_move_Å": 6.2, "lesser_sites_passed": 3}, {"top_eV": 2.74, "neighbours_at_the_top_Å": "F 1.80, O 2.15, F 2.18, O 2.30, O 2.34, O 2.47", "next_site_eV": 1.19, "neighbours_there_Å": "F 1.82, F 1.82, O 2.23, O 2.28, O 2.40", "guest_moves_Å": 1.9, "film's_largest_move_Å": 1.9, "lesser_sites_passed": 5}, {"top_eV": 1.87, "top_is": "the highest point of a pull or a band, as no saddle converged", "neighbours_at_the_top_Å": "F 1.81, F 2.08, F 2.10, O 2.35, O 2.35, O 2.38, O 2.41", "next_site_eV": 1.07, "neighbours_there_Å": "F 1.86, F 1.87, F 2.19, O 2.29, O 2.29, O 2.38, O 2.51", "guest_moves_Å": 3.4, "film's_largest_move_Å": 3.2, "lesser_sites_passed": 3}, {"top_eV": 2.7, "neighbours_at_the_top_Å": "F 1.81, F 1.82, F 2.25, O 2.30, O 2.39, O 2.72, O 2.84", "next_site_eV": 2.07, "neighbours_there_Å": "F 1.83, F 1.84, O 2.37, O 2.39, O 2.41, O 2.45, F 2.50, O 2.52", "guest_moves_Å": 2.3, "film's_largest_move_Å": 3.3}], "film's_bonds_changed_at_the_end": {"broken": {"Si–O": 1, "Si–F": 2}, "made": {"Si–O": 2, "Si–F": 1}}, "lasting_change_in_the_film_eV": 9.61}}, "cell 2": {"search": "19 paths that a learned potential proposed, 857 pulls (111 of them drawing together atoms of the film that had lost a bond) and 18 bands met 407 sites and 92 converged saddles, in 36,350 force calls, of which the last 3,950 gained little or nothing. It had gone on from a lower site that was found after it first ended.", "barrier_eV": {"r²SCAN": 2.63, "r²SCAN+rVV10": 2.65, "PBEsol": 2.48, "HSE06": 2.67, "DD-PBE0": 2.81}, "r²SCAN": {"lowest_site": {"film's_bonds_changed": {"broken": {"Si–F": 1}}, "neighbours_Å": "F 1.82, O 2.07, O 2.27, F 2.29, O 2.33, O 2.37, O 2.44", "guest's_Bader_charge_e": 2.18, "cell's_moment_μB": 0, "highest_filled_level": {"over_the_film's_valence_edge_eV": 1.02, "share_on_the_guest": 0.01}, "lowest_empty_level": {"over_the_film's_valence_edge_eV": 4.13, "share_on_the_guest": 0.82}, "film's_strain_energy_eV": 10.25, "atoms_within_3.6_Å_of_the_guest_xyz": "F 1.26 0.55 -1.20; O -1.95 0.33 -0.63; O -1.23 0.65 1.79; F 1.33 -0.81 1.68; O -1.38 -1.63 0.93; O -0.01 -2.11 -1.09; O -0.13 2.39 0.45; Si -2.55 -0.35 1.14; Si -1.22 -2.81 -0.18; Si -1.16 2.28 1.75"}, "highest_top": {"distance_from_the_lowest_site_Å": 2.4, "film's_bonds_changed_since_then": "none", "neighbours_Å": "F 1.78, F 1.96, F 2.10, O 2.25, O 2.27", "guest's_Bader_charge_e": 2.19, "cell's_moment_μB": 0, "lowest_empty_level": {"over_the_film's_valence_edge_eV": 3.55, "share_on_the_guest": 0.81}, "film's_strain_energy_eV": 12.06, "atoms_within_3.6_Å_of_the_guest_xyz": "F -0.18 1.57 -0.83; F 1.90 0.05 0.47; F -0.48 0.13 2.04; O -1.93 -0.92 -0.70; O 0.23 -1.75 -1.43; Si -1.28 -1.51 -2.12; Si 0.78 -3.14 -0.65; O -1.03 -0.39 -3.21; O -0.33 -3.37 0.49; O 2.14 -2.71 0.04; Si -3.29 -1.42 0.23"}, "hops": [{"top_eV": 2.63, "neighbours_at_the_top_Å": "F 1.78, F 1.96, F 2.10, O 2.25, O 2.27", "next_site_eV": 1.63, "neighbours_there_Å": "F 1.81, F 1.82, F 2.14, O 2.33, O 2.36", "guest_moves_Å": 2.3, "film's_largest_move_Å": 1.7}, {"top_eV": 1.93, "neighbours_at_the_top_Å": "F 1.81, F 1.82, O 2.32, O 2.33, F 2.69", "next_site_eV": 1.21, "neighbours_there_Å": "F 1.81, F 1.82, O 2.19, O 2.23, O 2.44", "guest_moves_Å": 2.3, "film's_largest_move_Å": 2.7, "lesser_sites_passed": 1}, {"top_eV": 1.99, "neighbours_at_the_top_Å": "F 1.83, F 1.87, O 2.20, F 2.23, O 2.32, O 2.92", "next_site_eV": 1.13, "neighbours_there_Å": "F 1.83, F 1.84, O 2.28, O 2.29, O 2.40, O 2.68", "guest_moves_Å": 5.0, "film's_largest_move_Å": 5.8, "lesser_sites_passed": 4}, {"top_eV": 2.51, "neighbours_at_the_top_Å": "F 1.82, F 1.82, O 2.13, O 2.36, F 2.76, Si 3.33", "next_site_eV": 1.5, "neighbours_there_Å": "F 1.82, F 1.84, O 2.16, O 2.20, O 2.53", "guest_moves_Å": 4.4, "film's_largest_move_Å": 3.8, "lesser_sites_passed": 1}, {"top_eV": 2.22, "neighbours_at_the_top_Å": "F 1.83, F 1.85, O 2.15, O 2.27, O 2.46, O 2.57, F 2.73, O 2.73", "next_site_eV": 2.13, "neighbours_there_Å": "F 1.85, F 1.86, O 2.16, O 2.24, O 2.26, F 2.48, O 2.68, O 2.88", "guest_moves_Å": 1.6, "film's_largest_move_Å": 2.8}], "film's_bonds_changed_at_the_end": {"broken": {"Si–F": 1}}, "lasting_change_in_the_film_eV": 3.5}}, "cell 3": {"search": "7 paths that a learned potential proposed, 393 pulls (58 of them drawing together atoms of the film that had lost a bond) and 21 bands met 285 sites and 43 converged saddles, in 20,651 force calls, of which the last 4,033 gained little or nothing.", "barrier_eV": {"r²SCAN": 2.35, "r²SCAN+rVV10": 2.33, "PBEsol": 2.4, "HSE06": 2.44, "DD-PBE0": 2.56}, "r²SCAN": {"lowest_site": {"film's_bonds_changed": {"broken": {"Si–F": 1}}, "neighbours_Å": "F 1.80, F 2.26, O 2.32, O 2.33, O 2.49, Si 2.82", "guest's_Bader_charge_e": 2.03, "cell's_moment_μB": 0, "highest_filled_level": {"over_the_film's_valence_edge_eV": 1.1, "share_on_the_guest": 0.24}, "lowest_empty_level": {"over_the_film's_valence_edge_eV": 3.69, "share_on_the_guest": 0.81}, "film's_strain_energy_eV": 7.91, "atoms_within_3.6_Å_of_the_guest_xyz": "F 1.09 -1.22 0.75; F -1.07 1.11 -1.65; O 1.56 1.69 0.31; O -1.37 -1.69 -0.85; O 0.77 -1.20 -2.04; Si -0.75 1.10 2.49; Si -0.48 -2.26 -2.15; O 2.67 0.47 -1.62; Si 3.08 1.31 -0.30; O -3.28 -0.59 0.47; Si 1.15 2.92 1.38; Si 2.37 -0.94 -2.36; O 0.48 2.24 2.65; Si -2.94 -1.94 -0.35"}, "highest_top": {"distance_from_the_lowest_site_Å": 8.9, "film's_bonds_changed_since_then": {"made": {"Si–F": 1}}, "neighbours_Å": "F 2.15, O 2.19, O 2.25, O 2.45, Si 3.22", "guest's_Bader_charge_e": 1.34, "cell's_moment_μB": 2.0, "guest's_Hirshfeld_moment_μB": 1.26, "highest_filled_level": {"over_the_film's_valence_edge_eV": 4.26, "share_on_the_guest": 0.8}, "film's_strain_energy_eV": 2.13, "atoms_within_3.6_Å_of_the_guest_xyz": "F -1.92 -0.63 0.73; O -0.38 1.85 -1.10; O 1.45 -1.28 1.15; O 1.50 1.87 0.52; Si 0.67 2.92 -0.41; Si 1.33 -2.88 0.58; Si -0.53 -1.11 -2.98; O -0.25 -3.20 0.67; Si 2.07 -0.54 2.54; O -1.12 0.44 -3.13; O -1.40 -2.21 -2.14; O 0.77 0.01 3.31; Si -0.93 1.95 -2.69; Si -3.40 0.08 0.63; O 1.85 -2.83 -0.93"}, "hops": [{"top_eV": 0.96, "neighbours_at_the_top_Å": "F 1.80, O 2.28, O 2.33, Si 2.65", "next_site_eV": 0.35, "neighbours_there_Å": "F 1.81, O 2.17, O 2.30, O 2.32, O 2.47", "guest_moves_Å": 3.2, "film's_largest_move_Å": 2.0}, {"top_eV": 1.99, "top_is": "the highest point of a pull or a band, as no saddle converged", "neighbours_at_the_top_Å": "F 1.89, O 2.09, O 2.18, O 2.27, O 2.37, O 2.50, O 2.58", "next_site_eV": 1.04, "neighbours_there_Å": "O 1.89, O 2.10, F 2.12, O 2.19, O 2.28, O 2.29", "guest_moves_Å": 2.5, "film's_largest_move_Å": 2.2, "lesser_sites_passed": 5}, {"top_eV": 1.74, "neighbours_at_the_top_Å": "O 1.86, O 2.10, O 2.20, O 2.31, O 2.53, O 2.60, O 2.75", "next_site_eV": 0.56, "neighbours_there_Å": "O 1.93, O 1.94, O 2.25, O 2.32, O 2.41, O 2.56, O 2.63", "guest_moves_Å": 1.7, "film's_largest_move_Å": 1.9, "lesser_sites_passed": 2}, {"top_eV": 2.21, "neighbours_at_the_top_Å": "O 1.97, O 2.06, O 2.14, O 2.26, O 2.36, O 2.39, O 2.65, O 2.77", "next_site_eV": 0.99, "neighbours_there_Å": "O 1.87, O 1.91, O 2.26, O 2.35, O 2.38, O 2.46", "guest_moves_Å": 1.0, "film's_largest_move_Å": 2.3, "lesser_sites_passed": 3}, {"top_eV": 1.67, "neighbours_at_the_top_Å": "O 1.88, O 2.18, O 2.20, O 2.31", "next_site_eV": 1.09, "neighbours_there_Å": "O 1.91, O 2.11, O 2.19, F 2.29, O 2.42", "guest_moves_Å": 2.2, "film's_largest_move_Å": 2.0, "lesser_sites_passed": 2}, {"top_eV": 2.35, "neighbours_at_the_top_Å": "F 2.15, O 2.19, O 2.25, O 2.45, Si 3.22", "next_site_eV": 1.14, "neighbours_there_Å": "O 1.85, F 2.28, O 2.34, O 2.50, O 2.64, Si 2.72", "guest_moves_Å": 3.2, "film's_largest_move_Å": 1.5, "lesser_sites_passed": 1}], "film's_bonds_changed_at_the_end": {"broken": {"Si–O": 1}, "made": {"Si–F": 1}}, "lasting_change_in_the_film_eV": 0.0}}}, "doubts": ["Some of these results are doubtful; see the notes after them."], "notes_on_the_results": {"doubts": ["In cell 1 the guest leaves the film damaged, so a lower way probably exists, which may be a collective one.", "In the single step over the highest top in cell 1, one of the film's atoms moves 0.7 Å, and the guest only 0.1 Å. That may be what frees the guest, or a lower chain may avoid it.", "In cell 2 the guest leaves the film damaged, so a lower way probably exists, which may be a collective one.", "At the highest top in cell 3, the state in r²SCAN and r²SCAN+rVV10 has a moment of about 2 μB, but the structure was found with 0.", "At the highest top in cell 3, the state in DD-PBE0 has opposite spins on different atoms, but the structure was found without spin.", "At the highest top in cell 3, the program questions the state or energy in r²SCAN and r²SCAN+rVV10 (unconfirmed_state)."]}, "run_times": ["further relaxations at one charge, in r²SCAN at the searches' cutoff, in our DFT code, 3 runs (113 atoms): 2,668 to 4,352 s each on 8 vCPUs (Intel Xeon).", "a stretch of the search for hops, in r²SCAN at the searches' cutoff, in our DFT code, 15 runs (113 atoms): 2 to 8,354 s each on 16 vCPUs (AMD EPYC, AMD EPYC 9755, Intel Xeon, Intel Xeon 6975P-C, Intel Xeon Platinum 8259CL).", "searches for saddles and their ends with a learned potential, and not DFT, 8 runs (113 atoms): 496 to 847 s each on one shared H100.", "saddles from proposed paths, in r²SCAN at the searches' cutoff, in our DFT code, 3 runs (113 atoms): 9,371 to 17,265 s each on 8 vCPUs (AMD EPYC, Intel Xeon).", "a stretch of the search for hops, in r²SCAN at the searches' cutoff, in our DFT code, 6 runs (113 atoms): 4 to 2,133 s each on one H100.", "bands that could complete a lower chain, in r²SCAN at the searches' cutoff, in our DFT code, 3 runs (113 atoms): 16 to 75 s each on one H100.", "single points in r²SCAN, with the search for lower states, in our DFT code, 12 runs (112 to 113 atoms): 59 to 2,309 s each on 8 vCPUs (AMD EPYC 9755, Intel Xeon 6975P-C).", "single points in r²SCAN, then r²SCAN+rVV10, then PBEsol, with the search for lower states, in our DFT code, 9 runs (113 atoms): 170 to 1,768 s each on 8 vCPUs (AMD EPYC 9755, Intel Xeon 6975P-C, Intel Xeon Platinum 8259CL).", "single points in HSE06, then DD-PBE0, with the search for lower states, in our DFT code, 9 runs (113 atoms): 29 to 48 s each on one H100.", "relaxations of the film with the guest taken out, in r²SCAN at the searches' cutoff, in our DFT code, 4 runs (112 atoms): 302 to 742 s each on 4 vCPUs (AMD EPYC 9755).", "saddles from proposed paths, in r²SCAN at the searches' cutoff, in our DFT code (113 atoms): 231 s on one H100."]}